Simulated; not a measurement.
{"series": "Binding of C₆H₄O₂²⁻, to give M(II) with 2 × catecholate, at a net charge of −2", "what_changes": "the element M", "about": "These values are gathered from the members' own records, and the series may have further members that aren't given here. A pair of members is compared in the methods that have both. The methods disagree on it if two put it in opposite orders, each by more than any stated margin, and it's otherwise too close to tell if one is within that margin. Signs are counted likewise. A percentage is null where the mean size is within the margin. Agreement between methods doesn't show that they're right.", "quantities": [{"quantity": "log₁₀ K of binding, with 12 outer waters", "methods_and_checks": ["Single points in def2-TZVPD and SMD water, with any CCSD(T) in a local approximation (DLPNO) and near its basis limit, on B3LYP-D4's structures and vibrations of the lowest forms that a learned potential proposed, at 25 °C. Any CCSD(T) has ωB97M-V's outer waters. All methods share their arrangements, which scatter by about 6 kJ/mol a solute, so small differences between members may be chance. Against 553 binding constants that were measured, or follow from measured constants, ωB97M-V's values with 12 outer waters were 2.5 powers of ten off on average (50% of their mean size), with a mean error of +1.8. The other methods' average misses were: PBE0-D3(BJ) 3.3, r²SCAN-D4 2.9, CCSD(T) 2.5 (on 131). Between like-charged cases that differ only in the ion or the ligand, the 2741 changes were off by 67% of their measured mean size, and 92% of the 1754 of a power of ten or more had the right sign. Within one oxidation state, the 2708 changes were off by 67% of their measured mean size, and 92% of the 1736 of a power of ten or more had the right sign. The check of ωB97M-V, whose marks were 2 powers of ten, 50% and 85%, was missed."], "members": [{"member": "Mn", "note": "[Mn(C₆H₄O₂)(H₂O)₄] + C₆H₄O₂²⁻ ⇌ [Mn(C₆H₄O₂)₂(H₂O)]²⁻ + 3 H₂O.", "ωB97M-V": 7.5, "PBE0-D3(BJ)": 8.6, "r²SCAN-D4": 7.3}, {"member": "Fe", "note": "[Fe(C₆H₄O₂)(H₂O)₄] + C₆H₄O₂²⁻ ⇌ [Fe(C₆H₄O₂)₂(H₂O)]²⁻ + 3 H₂O.", "ωB97M-V": 4.9, "PBE0-D3(BJ)": 6.5, "r²SCAN-D4": 4.9}, {"member": "Co", "note": "[Co(C₆H₄O₂)(H₂O)₄] + C₆H₄O₂²⁻ ⇌ [Co(C₆H₄O₂)₂]²⁻ + 4 H₂O.", "ωB97M-V": 3.4, "PBE0-D3(BJ)": 6.5, "r²SCAN-D4": 3.3}, {"member": "Ni", "note": "[Ni(C₆H₄O₂)(H₂O)₄] + C₆H₄O₂²⁻ ⇌ [Ni(C₆H₄O₂)₂(H₂O)₂]²⁻ + 2 H₂O. Its record lists a doubt.", "ωB97M-V": 9.1, "PBE0-D3(BJ)": 8.0, "r²SCAN-D4": 7.4}, {"member": "Cu", "note": "[Cu(C₆H₄O₂)(H₂O)₂] + C₆H₄O₂²⁻ ⇌ [Cu(C₆H₄O₂)₂]²⁻ + 2 H₂O. Its record lists a doubt.", "ωB97M-V": 16.9, "PBE0-D3(BJ)": 15.3, "r²SCAN-D4": 14.0}, {"member": "Zn", "note": "[Zn(C₆H₄O₂)(H₂O)₄] + C₆H₄O₂²⁻ ⇌ [Zn(C₆H₄O₂)₂(H₂O)]²⁻ + 3 H₂O.", "ωB97M-V": 9.9, "PBE0-D3(BJ)": 11.3, "r²SCAN-D4": 8.7}, {"member": "Cd", "note": "[Cd(C₆H₄O₂)(H₂O)₃] + C₆H₄O₂²⁻ ⇌ [Cd(C₆H₄O₂)₂(H₂O)₂]²⁻ + H₂O.", "ωB97M-V": 6.9, "PBE0-D3(BJ)": 5.6, "r²SCAN-D4": 5.4}, {"member": "Sn", "note": "[Sn(C₆H₄O₂)(H₂O)₂] + C₆H₄O₂²⁻ ⇌ [Sn(C₆H₄O₂)₂]²⁻ + 2 H₂O.", "ωB97M-V": 10.4, "PBE0-D3(BJ)": 9.0, "r²SCAN-D4": 8.4}, {"member": "Pb", "note": "[Pb(C₆H₄O₂)(H₂O)₂] + C₆H₄O₂²⁻ ⇌ [Pb(C₆H₄O₂)₂]²⁻ + 2 H₂O.", "ωB97M-V": 8.0, "PBE0-D3(BJ)": 6.5, "r²SCAN-D4": 6.1}], "agreement": {"margin": 0.5, "all methods": {"on_each_member's_sign": {"agree": 9, "disagree": 0}, "on_each_pair's_order": {"agree": 27, "disagree": 3, "too_close_to_tell": 6}}, "PBE0-D3(BJ) against ωB97M-V": {"on_each_member's_sign": {"agree": 9, "disagree": 0}, "on_each_pair's_order": {"agree": 27, "disagree": 3, "too_close_to_tell": 6}, "mean_difference": 0.0333, "mean_absolute_difference_as_percent_of_the_mean_size": 18.3, "mean_absolute_difference_in_changes_between_members_as_percent_of_their_mean_size": 46.2}, "r²SCAN-D4 against ωB97M-V": {"on_each_member's_sign": {"agree": 9, "disagree": 0}, "on_each_pair's_order": {"agree": 32, "disagree": 0, "too_close_to_tell": 4}, "mean_difference": -1.28, "mean_absolute_difference_as_percent_of_the_mean_size": 14.9, "mean_absolute_difference_in_changes_between_members_as_percent_of_their_mean_size": 27.1}}}, {"quantity": "log₁₀ K of binding, with no outer waters", "methods_and_checks": ["Single points in def2-TZVPD and SMD water, with any CCSD(T) in a local approximation (DLPNO) and near its basis limit, on B3LYP-D4's structures and vibrations of the lowest forms that a learned potential proposed, at 25 °C. Each species' form was chosen by ωB97M-V, allowing for outer waters, and so needn't be its lowest without them, or in another method. Against 553 binding constants that were measured, or follow from measured constants, ωB97M-V's values with no outer waters were 9.3 powers of ten off on average (185% of their mean size), with a mean error of +9.3. The other methods' average misses were: PBE0-D3(BJ) 10.0, r²SCAN-D4 10.1, LC-ωPBE-D3(BJ) 10.4, CCSD(T) 9.1 (on 188). Between like-charged cases that differ only in the ion or the ligand, the 2741 changes were off by 121% of their measured mean size, and 93% of the 1754 of a power of ten or more had the right sign. Within one oxidation state, the 2708 changes were off by 120% of their measured mean size, and 93% of the 1736 of a power of ten or more had the right sign. The check of ωB97M-V, whose marks were 2 powers of ten, 50% and 85%, was missed."], "members": [{"member": "Mn", "note": "[Mn(C₆H₄O₂)(H₂O)₄] + C₆H₄O₂²⁻ ⇌ [Mn(C₆H₄O₂)₂(H₂O)]²⁻ + 3 H₂O.", "ωB97M-V": 16.0, "PBE0-D3(BJ)": 16.8, "r²SCAN-D4": 16.3, "LC-ωPBE-D3(BJ)": 17.7}, {"member": "Fe", "note": "[Fe(C₆H₄O₂)(H₂O)₄] + C₆H₄O₂²⁻ ⇌ [Fe(C₆H₄O₂)₂]²⁻ + 4 H₂O.", "ωB97M-V": 20.0, "PBE0-D3(BJ)": 20.6, "r²SCAN-D4": 21.2, "LC-ωPBE-D3(BJ)": 21.7}, {"member": "Co", "note": "[Co(C₆H₄O₂)(H₂O)₄] + C₆H₄O₂²⁻ ⇌ [Co(C₆H₄O₂)₂]²⁻ + 4 H₂O.", "ωB97M-V": 21.2, "PBE0-D3(BJ)": 22.5, "r²SCAN-D4": 21.1, "LC-ωPBE-D3(BJ)": 24.2}, {"member": "Ni", "note": "[Ni(C₆H₄O₂)(H₂O)₄] + C₆H₄O₂²⁻ ⇌ [Ni(C₆H₄O₂)₂(H₂O)₂]²⁻ + 2 H₂O. Its record lists a doubt.", "ωB97M-V": 15.9, "PBE0-D3(BJ)": 15.8, "r²SCAN-D4": 16.1, "LC-ωPBE-D3(BJ)": 16.6}, {"member": "Cu", "note": "[Cu(C₆H₄O₂)(H₂O)₂] + C₆H₄O₂²⁻ ⇌ [Cu(C₆H₄O₂)₂]²⁻ + 2 H₂O. For [Cu(C₆H₄O₂)(H₂O)₂]: Its C₆H₄O₂ has a spin population of 1.0 in ωB97M-V, and so is largely a radical. The centre's oxidation state is only formal. Its record lists a doubt.", "ωB97M-V": 28.2, "PBE0-D3(BJ)": 28.7, "r²SCAN-D4": 28.2, "LC-ωPBE-D3(BJ)": 27.9}, {"member": "Zn", "note": "[Zn(C₆H₄O₂)(H₂O)₄] + C₆H₄O₂²⁻ ⇌ [Zn(C₆H₄O₂)₂]²⁻ + 4 H₂O.", "ωB97M-V": 23.3, "PBE0-D3(BJ)": 24.2, "r²SCAN-D4": 22.1, "LC-ωPBE-D3(BJ)": 26.3}, {"member": "Cd", "note": "[Cd(C₆H₄O₂)(H₂O)₃] + C₆H₄O₂²⁻ ⇌ [Cd(C₆H₄O₂)₂(H₂O)₂]²⁻ + H₂O.", "ωB97M-V": 13.4, "PBE0-D3(BJ)": 14.2, "r²SCAN-D4": 15.1, "LC-ωPBE-D3(BJ)": 13.7}, {"member": "Sn", "note": "[Sn(C₆H₄O₂)(H₂O)₂] + C₆H₄O₂²⁻ ⇌ [Sn(C₆H₄O₂)₂]²⁻ + 2 H₂O.", "ωB97M-V": 20.2, "PBE0-D3(BJ)": 19.6, "r²SCAN-D4": 20.7, "LC-ωPBE-D3(BJ)": 20.5}, {"member": "Pb", "note": "[Pb(C₆H₄O₂)(H₂O)₂] + C₆H₄O₂²⁻ ⇌ [Pb(C₆H₄O₂)₂]²⁻ + 2 H₂O.", "ωB97M-V": 14.3, "PBE0-D3(BJ)": 13.7, "r²SCAN-D4": 14.8, "LC-ωPBE-D3(BJ)": 14.1}], "agreement": {"margin": 0.5, "all methods": {"on_each_member's_sign": {"agree": 9, "disagree": 0}, "on_each_pair's_order": {"agree": 31, "disagree": 0, "too_close_to_tell": 5}}, "PBE0-D3(BJ) against ωB97M-V": {"on_each_member's_sign": {"agree": 9, "disagree": 0}, "on_each_pair's_order": {"agree": 33, "disagree": 0, "too_close_to_tell": 3}, "mean_difference": 0.4, "mean_absolute_difference_as_percent_of_the_mean_size": 3.6, "mean_absolute_difference_in_changes_between_members_as_percent_of_their_mean_size": 14.1}, "r²SCAN-D4 against ωB97M-V": {"on_each_member's_sign": {"agree": 9, "disagree": 0}, "on_each_pair's_order": {"agree": 31, "disagree": 0, "too_close_to_tell": 5}, "mean_difference": 0.344, "mean_absolute_difference_as_percent_of_the_mean_size": 3.3, "mean_absolute_difference_in_changes_between_members_as_percent_of_their_mean_size": 16.6}, "LC-ωPBE-D3(BJ) against ωB97M-V": {"on_each_member's_sign": {"agree": 9, "disagree": 0}, "on_each_pair's_order": {"agree": 33, "disagree": 0, "too_close_to_tell": 3}, "mean_difference": 1.13, "mean_absolute_difference_as_percent_of_the_mean_size": 6.5, "mean_absolute_difference_in_changes_between_members_as_percent_of_their_mean_size": 26.7}}}, {"quantity": "the product's shortest bond from the centre to that ligand, in Å", "methods_and_checks": ["B3LYP-D4 in C-PCM water, with no outer waters. Each species' form was chosen by ωB97M-V, allowing for outer waters, and so needn't be its lowest without them, or in another method."], "members": [{"member": "Mn", "note": "In [Mn(C₆H₄O₂)₂(H₂O)]²⁻.", "B3LYP-D4": 2.076}, {"member": "Fe", "note": "In [Fe(C₆H₄O₂)₂]²⁻.", "B3LYP-D4": 2.017}, {"member": "Co", "note": "In [Co(C₆H₄O₂)₂]²⁻.", "B3LYP-D4": 1.986}, {"member": "Ni", "note": "In [Ni(C₆H₄O₂)₂(H₂O)₂]²⁻.", "B3LYP-D4": 2.021}, {"member": "Cu", "note": "In [Cu(C₆H₄O₂)₂]²⁻.", "B3LYP-D4": 1.954}, {"member": "Zn", "note": "In [Zn(C₆H₄O₂)₂]²⁻.", "B3LYP-D4": 1.986}, {"member": "Cd", "note": "In [Cd(C₆H₄O₂)₂(H₂O)₂]²⁻.", "B3LYP-D4": 2.182}, {"member": "Sn", "note": "In [Sn(C₆H₄O₂)₂]²⁻.", "B3LYP-D4": 2.18}, {"member": "Pb", "note": "In [Pb(C₆H₄O₂)₂]²⁻.", "B3LYP-D4": 2.331}]}]}